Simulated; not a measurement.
{"series": "Films of WAlB (MoAlB type) with diffuse faces", "what_changes": "the face and the current's direction", "about": "These values are gathered from the members' own records, and the series may have further members that aren't given here. A pair of members is compared in the methods that have both. The methods disagree on it if two put it in opposite orders, each by more than any stated margin, and it's otherwise too close to tell if one is within that margin. Signs are counted likewise. A percentage is null where the mean size is within the margin. Agreement between methods doesn't show that they're right.", "quantities": [{"quantity": "the resistivity at 10 nm and 295 K, in µΩ cm", "methods_and_checks": ["Plane-wave PAW DFT, on perfect crystals, each at its functional's own 0 K lattice. Each film or square line is a flawless single crystal at 295 K, with the bulk's bands, and with walls that are assumed to scatter every electron diffusely. Grain boundaries, liners, surface states and confinement are left out, so the narrowest widths only show that model's limit. It's solved in the relaxation-time approximation, in which each state takes the transport time of the nearest patch of the Fermi surface in the bulk's full Boltzmann solution for scattering by phonons. A mean is over 192 evenly spread orientations, as for long grains in series. This model passed its lab check on elemental metals' films. With diffuse faces the main method differed from 16 measured rises in resistivity of thin single-crystal films, of 6 elemental metals and nearly all from one laboratory, by 39% on average (12 too low), where our limit for passing is 50%, and gave about half of the one magnet's. It differed from 12 less certain values by a factor of 1.5 on average. An earlier study of this model missed a stricter limit on more films. Lines are unchecked. No compound has a firm check. The indices count a conventional cell whose a, b and c are 3.20, 13.91 and 3.11 Å."], "members": [{"member": "(001), with the current along [100]", "r²SCAN": 18.2, "PBEsol": 17.8, "RPBE": 19.6, "r²SCAN with spin–orbit coupling": 21.1}, {"member": "(001), with the current at right angles to [100]", "r²SCAN": 85.8, "PBEsol": 82.3, "RPBE": 90.0, "r²SCAN with spin–orbit coupling": 101.0}, {"member": "(100), with the current along [001]", "r²SCAN": 36.9, "PBEsol": 35.3, "RPBE": 38.3, "r²SCAN with spin–orbit coupling": 42.7}, {"member": "(100), with the current at right angles to [001]", "r²SCAN": 97.9, "PBEsol": 91.1, "RPBE": 99.1, "r²SCAN with spin–orbit coupling": 117.0}, {"member": "(010), with the current along [001]", "r²SCAN": 26.4, "PBEsol": 25.8, "RPBE": 28.7, "r²SCAN with spin–orbit coupling": 30.9}, {"member": "(010), with the current at right angles to [001]", "r²SCAN": 15.0, "PBEsol": 14.6, "RPBE": 16.4, "r²SCAN with spin–orbit coupling": 17.8}, {"member": "(110), with the current along [001]", "r²SCAN": 36.6, "PBEsol": 35.2, "RPBE": 38.2, "r²SCAN with spin–orbit coupling": 42.4}, {"member": "(110), with the current at right angles to [001]", "r²SCAN": 93.4, "PBEsol": 87.1, "RPBE": 94.8, "r²SCAN with spin–orbit coupling": 112.0}, {"member": "(101), with the current along [10-1]", "r²SCAN": 24.8, "PBEsol": 24.3, "RPBE": 26.5, "r²SCAN with spin–orbit coupling": 29.5}, {"member": "(101), with the current at right angles to [10-1]", "r²SCAN": 90.6, "PBEsol": 85.8, "RPBE": 93.1, "r²SCAN with spin–orbit coupling": 108.0}, {"member": "(011), with the current along [100]", "r²SCAN": 18.1, "PBEsol": 17.7, "RPBE": 19.5, "r²SCAN with spin–orbit coupling": 21.0}, {"member": "(011), with the current at right angles to [100]", "r²SCAN": 82.7, "PBEsol": 79.3, "RPBE": 86.7, "r²SCAN with spin–orbit coupling": 97.3}, {"member": "(111), with the current along [10-1]", "r²SCAN": 24.8, "PBEsol": 24.3, "RPBE": 26.5, "r²SCAN with spin–orbit coupling": 29.5}, {"member": "(111), with the current at right angles to [10-1]", "r²SCAN": 89.1, "PBEsol": 84.5, "RPBE": 91.7, "r²SCAN with spin–orbit coupling": 106.0}], "agreement": {"margin": 0.5, "all methods": {"on_each_member's_sign": {"agree": 14, "disagree": 0}, "on_each_pair's_order": {"agree": 88, "disagree": 0, "too_close_to_tell": 3}}, "PBEsol against r²SCAN": {"on_each_member's_sign": {"agree": 14, "disagree": 0}, "on_each_pair's_order": {"agree": 88, "disagree": 0, "too_close_to_tell": 3}, "mean_difference": -2.51, "mean_absolute_difference_as_percent_of_the_mean_size": 4.8, "mean_absolute_difference_in_changes_between_members_as_percent_of_their_mean_size": 6.9}, "RPBE against r²SCAN": {"on_each_member's_sign": {"agree": 14, "disagree": 0}, "on_each_pair's_order": {"agree": 88, "disagree": 0, "too_close_to_tell": 3}, "mean_difference": 2.06, "mean_absolute_difference_as_percent_of_the_mean_size": 3.9, "mean_absolute_difference_in_changes_between_members_as_percent_of_their_mean_size": 2.6}, "r²SCAN with spin–orbit coupling against r²SCAN": {"on_each_member's_sign": {"agree": 14, "disagree": 0}, "on_each_pair's_order": {"agree": 88, "disagree": 0, "too_close_to_tell": 3}, "mean_difference": 9.71, "mean_absolute_difference_as_percent_of_the_mean_size": 18.4, "mean_absolute_difference_in_changes_between_members_as_percent_of_their_mean_size": 19.6}}}]}